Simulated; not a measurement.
{"formula": "Rh4PtZn5", "space_group": "P4/mmm", "property": "orbital make-up of the electronic states", "method": {"name": "r²SCAN, with Löwdin's projections of the states", "program": "our DFT code", "known_error": "In our tests on 61 crystals, our DFT code and VASP agreed within 0.05 eV on a centre and 1 point on a share nine times in ten, but another choice of orbitals often changes a share by 10 to 60% of itself, and typically moves a centre by 0.1 eV, or by 0.3 for an early metal's d and 0.7 for a metal's p."}, "notes": ["Our DFT code projects the states on free atoms' orbitals, made orthogonal by Löwdin's method, and our own script averages over energy, so counts and shares are approximate.", "A shell's centre is the mean energy of the middle 80% of its filled states, over all its element's atoms, and its marks are the means around their 10% and 90% points. Its count includes its share of the bonds, so a formally empty shell has one too.", "In our tests against measurement (in arXiv:1505.05245 and arXiv:2007.11150), r²SCAN put the d states of Zn and Cd 1.6 to 3.2 eV too high.", "Energies are from the Fermi level, and states are counted down to −12 eV, or −17 for Zn 3d. A shell may have gaps between its marks, so its centre is a mean and needn't be a level. Weight in a distant band can pull a mark far out, and the centre too.", "Densities of states are of both spins, and are converged to about 5%, except beside narrow peaks and in dips. Those at the Fermi level are averaged over about 0.1 eV, so beside a steep edge they take in its tail.", "The rest of the states lies in shells that aren't named, such as most elements' outer s, or in no orbital, as between the atoms. Most metals' empty p shells aren't projected on, so their neighbours' counts and shares take in part of that weight.", "These states are calculated without spin–orbit coupling, which would split Pt 5d."], "structure": {"cell": {"a": 2.995, "c": 14.982}, "sites": [["Rh", "2g", 0, 0, 0.2026], ["Rh", "2g", 0, 0, 0.4011], ["Pt", "1a", 0, 0, 0], ["Zn", "1d", 0.5, 0.5, 0.5], ["Zn", "2h", 0.5, 0.5, 0.1051], ["Zn", "2h", 0.5, 0.5, 0.302]], "relaxed_in": "r²SCAN", "starting_structure": "a calculated one from the Alexandria database"}, "values": {"filled_shells": {"Rh 4d": {"electrons_per_atom": 8.7, "centre_eV": -1.94, "lower_mark_eV": -4.7, "upper_mark_eV": -0.5}, "Pt 5d": {"electrons_per_atom": 9.3, "centre_eV": -3.28, "lower_mark_eV": -6.1, "upper_mark_eV": -1.4}, "Zn 3d": {"electrons_per_atom": 10.0, "centre_eV": -6.8, "lower_mark_eV": -7.3, "upper_mark_eV": -5.8}}, "states_at_the_fermi_level_per_eV_per_atom": 0.37, "mean_states_per_eV_per_atom_in_ranges_from_the_fermi_level": {"−1.5 to 0 eV": 1.18, "−0.3 to 0 eV": 0.63, "0 to 0.3 eV": 0.33, "0 to 1.5 eV": 0.24}, "shares_at_the_fermi_level_percent": {"Rh 4d": 67, "Pt 5d": 5, "Zn 3d": 2, "the rest": 26}, "states_at_the_fermi_level_per_eV_per_atom_of_its_element": {"Rh 4d": 0.62, "Pt 5d": 0.17, "Zn 3d": 0.018}}, "ground_state": {"method": "r²SCAN", "program": "our DFT code", "energy_above_hull_meV_per_atom": 12, "magnetic_order": "none"}, "notes_on_the_results": {"notes": ["Within 1.5 eV of the Fermi level the density of states, per eV and atom and averaged over about 0.1 eV, is highest (1.58) at −0.50 eV. Within 1.5 eV of the Fermi level it is lowest (0.17) at +0.90 eV."]}, "run_times": {"this_property": ["Our DFT code, r²SCAN single point with density of states (10 atoms, 432 k-points, 2,420-point k-mesh for the density of states): 19 s on 16 vCPUs (AMD EPYC)."]}}